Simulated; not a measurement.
{"property": "capture of carriers at a defect's level", "host": "α-quartz SiO₂", "formula": "SiO2", "space_group": "P3_221", "defect": "C on a site of O next to an interstitial F", "symbol": "C_O–F_i", "level": "(-2/-3)", "method": "Every value is calculated by DFT, and not measured, in our plane-wave PAW DFT code. Each is under its method's name: the screened hybrid HSE06; DD-r²SCAN, which is r²SCAN with a share of 1/ε∞ = 0.417 of unscreened exact exchange; the middle-range hybrid HISS; or plain r²SCAN, whose gap is too narrow. The cell has 144 sites, on r²SCAN's lattice, with one mean-value k-point and smooth cutoffs centred on 510 eV (HSE06 and HISS) and 570 eV (DD-r²SCAN and r²SCAN). Each charge's start came from a search of many sites, shapes and spins in r²SCAN and HSE06, on an earlier build. HSE06 relaxed those starts. To find two states that a downhill path joins, one charge's structure is then given the other charge and relaxed. Each method relaxed both states at those spins, and followed each along the line through the minima, with closed shells kept unpolarised. Lower electronic states were searched for at both minima's structures, and not at the other points. The points take a looser SCF tolerance than the default, which moved a test's energy by under 0.2 meV. Where the carrier leaves its orbital on the defect, the difference of the two curves is extended as a straight line. Levels have Kumagai and Oba's correction (Phys. Rev. B 89, 195205), and count from that method's own band edges. The ions beyond the cell are added, as a second vibration that a point charge displaces, to the relaxation energies, Huang–Rhys factors, light, barriers and cross-sections. Cross-sections follow Alkauskas, Yan and Van de Walle (Phys. Rev. B 90, 075202), on each method's anharmonic curves. All take HSE06's electron–phonon coupling with the bands within 26 meV of the edge, uncorrected for the cell's charge, and a point charge's Sommerfeld factor at HSE06's harmonic mean mass. That analysis is by our own code. There is no spin–orbit coupling, dispersion term, vibrational entropy or narrowing of the gap by vibrations.", "lab_check": {"result": "This kind missed most of the marks that were set before it was compared with measurements. Only its levels passed. The figures are HSE06's, mostly for Si, Ge and GaN, and no gate oxide or silicon nitride was checked.", "levels": "Passed in HSE06 and DD-r²SCAN, and missed in the other two. 55 of 57 were found, and missed by 0.13 eV on average (10% of the gap), and by up to 0.67. DD-r²SCAN's missed by 0.13, HISS's by 0.18 and r²SCAN's by 0.28. Differences within a host missed by 0.14 eV, which is 90% of their mean size, though those over 0.2 eV had the right sign in 93% of pairs. The only three in oxides (Ga₂O₃ and ZnO) were all about 0.4 eV too shallow (34 to 71% of their depth). HSE06's gaps of GaN and AlN are 8% too narrow, and the other hybrids' 5 to 16% too wide. Oxides' gaps may be further off.", "relaxation_energies": "Missed. 20 were too large by 0.17 eV on average (53% of the measured mean), as an offset and not a factor, and the other hybrids' were larger still. In GaN about 0.07 eV of that comes from how the measured ones are defined. Changes within a host were good to 28%, and those over 0.1 eV had the right sign in 96% of pairs. Ten phonon energies were 37% too low, largely as they leave out the ions beyond the cell.", "light": "Missed. All 16 energies were too low, by 0.45 eV on average (17%; DD-r²SCAN's missed by 12% and HISS's by 11%) and by up to 1.3 in ZnO, though changes over 0.2 eV within a host all had the right sign. Ten widths in GaN were within 11% on average, but their order was unreliable.", "cross_sections": "Missed badly. 30 of 44 got a value. The 16 that release under three times their relaxation energy were off by a median factor of 10, and by up to 10⁵. The other 14 were off by a median factor of about 6,000, and by up to 10¹⁰ or more, nearly all too low, as were all 7 at attractive centres.", "barriers": "Missed. The cross-sections' own had a value for only 11, which missed by 0.02 eV on average, or as much as their size. Of the 16 classical barriers on the curves, 8 were under 0.1 eV, and the rest were 0.12 to 2.3 eV. So a high barrier or a small cross-section here doesn't show that the real capture is slow."}, "known_error": "A random sample, of 69 levels of 25 defects, was repeated in HSE06 in a cell about twice as large, at one k-point. In gaps over 2 eV the levels moved by 0.3% of the gap on average, the relaxation energies by 1.5% of their mean and the barriers by 5% of theirs. In narrower gaps those were 1.3%, 7% and 27%, the last mostly in a few cases. Cross-sections typically moved under twofold, but at worst by over 10⁵ (in Ge). By the later, fuller set of those repeats, about one in nine distances between the minima, and one in seven Huang–Rhys factors, moved by 10% or more. Searching 26 crossings in all coordinates changed their barriers by about 20% of their mean, and lowered 5 by over 0.1 eV. In a small cell, VASP's HSE06 repeated 172 sums of the two relaxation energies to 0.3% of their mean in the wider gaps, and to 0.5% in the narrower. In one more it ended in another electronic state, and was 55% higher. A barrier that rests on an extended curve is rough. Searching 61 defects again, with three times the random moves, found a lower state at 7 of their 183 stable charges (4%).", "definitions": "Q is the mass-weighted distance along the straight line from the higher charge's minimum (x = 0) to the lower's (x = 1). A charge's relaxation energy is its energy at the other's structure above its own minimum. Its phonon energy is from the cell's curvature along Q about that minimum, and its Huang–Rhys factor counts the phonons in its relaxation. A barrier on the curves is the least classical energy at which the two states meet, with the carrier at its band's edge. Tunnelling or a crossing off the line can make a real activation energy far lower, and a repulsive centre's field adds to it. Marcus's is (released − λ)²/4λ, for the mean relaxation energy λ, where the two are within twofold. A capture is inverted if it releases more than the final charge's relaxation energy. Light's energies are vertical ones, between the level and that band's edge. They're given where they lie in the gap and both charges keep the carrier on the defect, and don't show that it glows. A width is at half height, for a Gaussian. It takes one vibration along the line for all those in the cell, and so is narrower than they would give wherever soft and stiff ones both take part. A cross-section is for direct capture by many phonons alone, into one final structure, and is the coefficient over √(3kT/m), with the density-of-states mass. It leaves out capture through excited or hydrogen-like states, other vibrations, Auger capture and light, so a real one can be far larger. The carrier is taken to be in its band, though many oxides trap holes by themselves. A host's atom between the sites, with an empty site beside it, has sometimes just swung aside by about 1 Å, with its bonds whole. A small v is a vacancy.", "notes_with_values_in_HSE06_unless_they_name_another_method": ["Some of these results are doubtful; see the notes after them."], "band_gap_eV": {"HSE06": 7.82, "DD-r²SCAN": 10.58, "HISS": 8.97, "r²SCAN": 6.61}, "level_above_valence_band_eV": {"HSE06": 5.33, "DD-r²SCAN": 7.22, "HISS": 6.15, "r²SCAN": 4.51}, "distance_between_the_minima_u½Å": {"HSE06": 1.74, "DD-r²SCAN": 1.78, "HISS": 1.8, "r²SCAN": 1.73}, "longest_move_of_an_atom_Å": {"HSE06": 0.11, "DD-r²SCAN": 0.1, "HISS": 0.11, "r²SCAN": 0.11}, "part_of_each_relaxation_energy_from_ions_beyond_the_cell_eV": 0.33, "states": [{"charge": -2, "net_spin_μB": 1, "structure_in_HSE06": "One Si lies between the sites, with 3 O at 1.60 to 1.62 Å and 1 C at 1.87 Å. One O lies between the sites, with 2 Si at 1.65 to 1.74 Å. One C lies 0.40 Å from a 2-fold site of O, with 3 Si at 1.82 to 1.87 Å. One F lies 0.91 Å from a 2-fold site of O, with 1 Si at 1.67 Å. A 4-fold site of Si is empty, 1.35 Å from the Si, 2.56 Å from the O and 3.22 Å from the C. Of the host's other atoms, these have drawn together: Si–Si from 3.06 to 2.54 Å.", "relaxation_energy_eV": {"HSE06": 1.17, "DD-r²SCAN": 1.25, "HISS": 1.24, "r²SCAN": 0.98}, "phonon_energy_meV": {"HSE06": 47, "DD-r²SCAN": 48, "HISS": 47, "r²SCAN": 46}, "Huang_Rhys_factor": {"HSE06": 20.0, "DD-r²SCAN": 22.0, "HISS": 22.0, "r²SCAN": 17.0}}, {"charge": -3, "net_spin_μB": 0, "structure_in_HSE06": "One Si lies between the sites, with 3 O at 1.63 to 1.64 Å and 1 C at 1.78 Å. One O lies between the sites, with 2 Si at 1.65 to 1.74 Å. One C lies 0.39 Å from a 2-fold site of O, with 3 Si at 1.75 to 1.78 Å. One F lies 0.94 Å from a 2-fold site of O, with 1 Si at 1.66 Å. A 4-fold site of Si is empty, 1.45 Å from the Si, 2.59 Å from the O and 3.23 Å from the C. Of the host's other atoms, these have drawn together: Si–Si from 3.06 to 2.54 Å.", "relaxation_energy_eV": {"HSE06": 1.2, "DD-r²SCAN": 1.26, "HISS": 1.26, "r²SCAN": 1.17}, "phonon_energy_meV": {"HSE06": 51, "DD-r²SCAN": 51, "HISS": 50, "r²SCAN": 50}, "Huang_Rhys_factor": {"HSE06": 20.0, "DD-r²SCAN": 21.0, "HISS": 21.0, "r²SCAN": 20.0}}], "electron_capture": {"reaction": "C_O–F_i(-2) + e⁻ → C_O–F_i(-3)", "centre": "repulsive", "energy_released_eV": {"HSE06": 2.49, "DD-r²SCAN": 3.36, "HISS": 2.82, "r²SCAN": 2.09}, "Marcus's_barrier_eV": {"HSE06": 0.36, "DD-r²SCAN": 0.89, "HISS": 0.5, "r²SCAN": 0.24}, "emitted_light_eV": {"HSE06": 1.29, "DD-r²SCAN": 2.1, "HISS": 1.57, "r²SCAN": 0.92}, "its_width_at_0_K_eV": {"HSE06": 0.68, "DD-r²SCAN": 0.69, "HISS": 0.69, "r²SCAN": 0.67}, "absorbed_light_that_frees_the_carrier_eV": {"HSE06": 3.66, "DD-r²SCAN": 4.61, "HISS": 4.06, "r²SCAN": 3.08}, "doubts_on_the_cross_section": "A point charge overstates the repulsion of so heavy or weakly screened a carrier.", "direct_multiphonon_cross_section_at_300_K_cm²": {"HSE06": "under 1e-24", "DD-r²SCAN": "under 1e-24", "HISS": "under 1e-24", "r²SCAN": "under 1e-24"}, "in_HSE06": {"coupling_eV_per_u½Å": 0.0071, "coupling_taken_at": "C_O–F_i(-3)", "Sommerfeld_factor_at_300_K": 1.3e-08}}, "hole_capture": {"reaction": "C_O–F_i(-3) + h⁺ → C_O–F_i(-2)", "centre": "attractive", "energy_released_eV": {"HSE06": 5.33, "DD-r²SCAN": 7.22, "HISS": 6.15, "r²SCAN": 4.51}, "barrier_rests_on_an_extended_curve_in": "HSE06, DD-r²SCAN, HISS and r²SCAN", "barrier_on_the_curves_eV": {"HSE06": "over 2.5", "DD-r²SCAN": "over 2.5", "HISS": "over 2.5", "r²SCAN": "over 2.5"}, "Marcus's_barrier_eV": {"HSE06": "over 2.5", "DD-r²SCAN": "over 2.5", "HISS": "over 2.5", "r²SCAN": "over 2.5"}, "emitted_light_eV": {"HSE06": 4.16, "DD-r²SCAN": 5.97, "HISS": 4.91, "r²SCAN": 3.53}, "its_width_at_0_K_eV": {"HSE06": 0.66, "DD-r²SCAN": 0.69, "HISS": 0.69, "r²SCAN": 0.58}, "absorbed_light_that_frees_the_carrier_eV": {"HSE06": 6.53, "DD-r²SCAN": 8.48, "HISS": 7.41, "r²SCAN": 5.68}, "doubts_on_the_cross_section": "In HSE06 the capture releases over three times its relaxation energy, where one vibration gives far too little, and other routes usually take over. An attractive centre often captures much faster through its hydrogen-like states.", "direct_multiphonon_cross_section_at_300_K_cm²": {"HSE06": "under 1e-24", "DD-r²SCAN": "under 1e-24", "HISS": "under 1e-24", "r²SCAN": "under 1e-24"}, "in_HSE06": {"coupling_eV_per_u½Å": 0.0062, "coupling_taken_at": "C_O–F_i(-2)", "Sommerfeld_factor_at_300_K": 190.0}}, "agreement_between_methods": {"the_level_lies": {"in the gap's upper half": "HSE06, DD-r²SCAN, HISS and r²SCAN"}, "the_lower_barrier_on_the_curves_is": {"the electron's": "HSE06, DD-r²SCAN, HISS and r²SCAN"}, "the_electron's_capture_is": {"inverted": "HSE06, DD-r²SCAN, HISS and r²SCAN"}, "the_hole's_capture_is": {"inverted": "HSE06, DD-r²SCAN, HISS and r²SCAN"}, "range_of_λ_among_the_hybrids_as_percent_of_its_mean": 6}, "atoms_in_HSE06": {"orbital_that_takes_the_carrier": "By Löwdin's projections at x = 0.5 and one k-point, which can make like atoms differ, it has 74% on C1 (mostly p), and 0% on the half of the atoms that is furthest from the defect.", "bonds_and_near_distances_that_change_most_Å_from_-2_to_-3": ["Si1–C1 1.869 → 1.779", "Si5–C1 1.839 → 1.760", "Si4–C1 1.822 → 1.749", "Si5–O6 1.627 → 1.659", "Si4–O5 1.623 → 1.655", "Si1–O3 1.609 → 1.641"], "columns": "atom | place at x = 0, in Å from the defect's middle | move to x = 1, in Å | moments at x = 0 and 1, in μB | Bader charges likewise", "nearest_atoms": ["C1 | -0.51 -2.14 -2.16 | -0.02 0.00 0.00 | 0.65 0.00 | -2.22 -2.89", "F1 | -0.19 2.03 0.70 | -0.01 0.04 0.03 | 0.00 0.00 | -0.89 -0.88", "Si1 | -0.16 -0.78 -0.92 | -0.01 -0.07 -0.06 | 0.06 0.00 | 3.25 3.23", "O1 | 0.85 0.71 2.37 | -0.02 0.03 0.04 | 0.00 0.00 | -1.65 -1.65", "O2 | -0.55 -1.33 0.53 | 0.09 0.04 0.03 | 0.02 0.00 | -1.68 -1.68", "O3 | 1.39 -0.32 -0.89 | -0.01 0.02 0.01 | 0.01 0.00 | -1.67 -1.68", "O4 | -1.07 0.48 -1.38 | 0.01 0.00 0.02 | 0.00 0.00 | -1.67 -1.67", "Si2 | 0.98 2.28 1.86 | 0.00 0.02 0.01 | 0.00 0.00 | 3.34 3.34", "Si3 | 2.25 0.71 3.41 | 0.00 0.01 0.01 | 0.00 0.00 | 3.33 3.33", "Si4 | 0.01 -3.82 -1.70 | -0.04 0.06 -0.04 | 0.07 0.00 | 3.25 3.23", "Si5 | -1.56 -1.75 -3.62 | 0.04 -0.01 0.05 | 0.07 0.00 | 3.25 3.23", "O5 | -1.02 -4.37 -0.56 | 0.04 -0.08 -0.01 | 0.03 0.00 | -1.67 -1.69", "O6 | -0.59 -1.15 -4.78 | -0.07 -0.02 -0.08 | 0.02 0.00 | -1.68 -1.69"]}, "curves_in_HSE06": {"columns": "x | Q in u½Å | the cell's energy in eV above its own minimum, of C_O–F_i(-2) | of C_O–F_i(-3). Brackets mark a point that the curve leaves out, as one charge's electrons are changing their state there or before it, and a dash one that wasn't obtained.", "points": ["-1.90 | -3.30 | 2.588 | 6.366", "-1.37 | -2.38 | 1.388 | 4.435", "-0.88 | -1.53 | 0.590 | 2.892", "-0.41 | -0.72 | 0.134 | 1.690", "0.00 | 0.00 | 0.000 | 0.869", "0.25 | 0.44 | 0.051 | 0.497", "0.50 | 0.87 | 0.206 | 0.224", "0.75 | 1.31 | 0.468 | 0.057", "1.00 | 1.74 | 0.836 | 0.000", "1.39 | 2.43 | (1.510) | 0.147", "1.79 | 3.12 | (2.244) | 0.608", "2.19 | 3.82 | – | 1.408", "2.61 | 4.54 | – | 2.608"]}, "host_crystal": {"primitive_cell_Å": ["4.9192 0.0000 0.0000", "-2.4596 4.2602 0.0000", "0.0000 0.0000 5.4160"], "supercell_matrix": [[-2, 1, 0], [-2, -3, 0], [2, 1, 2]], "nearest_image_Å": 13, "means_over_directions_in_r²SCAN": {"optical_permittivity": 2.4, "static_permittivity": 4.5, "mean_longitudinal_optical_phonon_meV": 124}, "masses_of_one_band_and_valley_in_HSE06": {"electron": {"density_of_states": 0.49, "harmonic_mean": 0.49}, "hole": {"density_of_states": 4.2, "harmonic_mean": 3.0}}}, "notes_on_the_results": {"notes_with_values_in_HSE06_unless_they_name_another_method": ["This C_O–F_i(-2) lies 0.28 eV above the lowest that was found at that charge, and so is metastable. The level between the two charges' lowest states is at 5.61 eV from the valence band's edge.", "C_O–F_i(-2) is never the lowest charge (a negative U), by at least 0.66 eV: -1 and -3 are equal at 6.26 eV from the valence band's edge.", "The search for starts, in HSE06 or r²SCAN, met a state a little under its own lowest C_O–F_i(-3), at this charge or another, in which the host had rearranged further or another defect had formed. That state wasn't taken as a start.", "In the search for starts this pair at -2 and -3 lay above its separated parts at every Fermi level, so there it isn't bound, and would last only while they can't move.", "In HSE06, DD-r²SCAN, HISS and r²SCAN the charge correction of C_O–F_i(-3) is large or fits poorly, so the level is less sure.", "A level that involves a strongly relaxed state can depend on the cell. "]}, "run_times": ["HSE06 relaxation and search for lower electronic states in our DFT code, 4 runs (145 atoms): 17 to 21 s each on one H100.", "HSE06 in our DFT code: both charges' relaxations, the points of both curves, and the searches for lower electronic states (145 atoms): 131 s on one H100.", "HSE06 relaxation of the perfect supercell, and band edges in the primitive cell, in our DFT code (144 atoms): 15 s on one H200.", "HSE06 electron–phonon couplings with the band edges in our DFT code (145 atoms): 115 s on one H100.", "DD-r²SCAN in our DFT code: both charges' relaxations, the points of both curves, and the searches for lower electronic states (145 atoms): 253 s on one H100.", "DD-r²SCAN relaxation of the perfect supercell, and band edges in the primitive cell, in our DFT code (144 atoms): 16 s on one H200.", "HISS in our DFT code: both charges' relaxations, the points of both curves, and the searches for lower electronic states (145 atoms): 166 s on one H100.", "HISS relaxation of the perfect supercell, and band edges in the primitive cell, in our DFT code (144 atoms): 24 s on one H200.", "r²SCAN in our DFT code: both charges' relaxations, the points of both curves, and the searches for lower electronic states (145 atoms): 607 s on 32 vCPUs (Intel Xeon 6975P-C).", "r²SCAN relaxation of the perfect supercell, and band edges in the primitive cell, in our DFT code (144 atoms): 10 s on 32 vCPUs (AMD EPYC)."]}